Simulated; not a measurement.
{"formula": "MgH2", "space_group": "P4_2/mnm", "property": "a structure, formation energy and energy above competing phases from up to four learned potentials", "method": {"name": "a look by learned potentials, starting from the crystal as relaxed in r²SCAN", "program": "UPET 0.3.1; MACE 0.3.16; ASE 3.30", "run_in": "the learned potential PET-MAD", "as_run": ["Learned potentials relaxed the crystal again, with its symmetry kept, so the structure and all values here come from their relaxations and not from DFT's. They give no moments and no gap. This is PET-MAD's structure."], "in_general": "Up to four learned potentials, and not DFT, relax the crystal, its elements and its likeliest competing phases: PET-MAD 1.6 and PET-OMATPES, which learned r²SCAN, and PET-OMat and MACE-MPA-0, which learned PBE. The first that suits it gives the values. None has dispersion or tells magnetic orders apart. For nine in ten dense, nonmagnetic crystals, volume was within 1% of r²SCAN's, and energy above competing phases within 25 meV per atom. ASE relaxes each structure, and our own scripts compare their energies. A gas is taken as a solid, with a fixed correction to r²SCAN's gas in the potentials that learned that functional."}, "notes": ["potential | learned from | space group | volume (Å³ per atom) | formation energy (eV per atom) | height above the lowest mixture (meV per atom) | height above the formula's lowest other listed structure (meV per atom)", "Fixed settings of the potentials' relaxations of a crystal and its competing phases, unless a run says otherwise: BFGS moves the atoms and the cell together, in steps of up to 0.15 Å, until the forces are under 0.003 eV/Å or ten energies in a row lie within 0.04 meV per atom. It stops after 300 steps, or fewer in a cell of over 20 atoms, and has then settled only if its energy moved by under 2 meV per atom in the last fifth of those steps."], "values": {"volume_in_a_learned_potential_at_its_own_relaxed_structure_in_Å³_per_atom": 9.99, "formation_energy_in_a_learned_potential_at_its_own_relaxed_structures_in_eV_per_atom": -0.27, "energy_above_competing_phases_in_a_learned_potential_at_its_own_relaxed_structures_in_meV_per_atom": -270}, "structure": {"cell": {"a": 4.484, "c": 2.997}, "sites": [["Mg", "2a", 0, 0, 0], ["H", "4f", 0.3047, 0.3047, 0]], "relaxed_in": "r²SCAN", "starting_structure": "a measured one from the Crystallography Open Database"}, "notes_on_the_results": {"notes": ["Learned potentials relaxed the crystal again, with its symmetry kept, so the structure and all values here come from their relaxations and not from DFT's. They give no moments and no gap. This is PET-MAD's structure.", "Relaxed MgH₂: space group P4_2/mnm, 6 atoms in the primitive cell, 9.99 Å³ per atom, 1.46 g/cm³", "{\"group\": \"P4_2/mnm\", \"cell\": {\"a\": 4.465, \"c\": 3.007}, \"sites\": [[\"Mg\", \"2a\", 0, 0, 0], [\"H\", \"4f\", 0.3047, 0.3047, 0]]}", "Neighbours: Mg has 6 H (2 at 1.92 and 4 at 1.94 Å) [MgH₆ octahedron, angles 79 to 101°]. H has 3 Mg (1 at 1.92 and 2 at 1.94 Å). The shortest Mg–Mg distance is 3.01 Å.", "PET-MAD | r²SCAN | P4_2/mnm | 9.99 | −0.270 | −270 | −2", "PET-OMATPES | r²SCAN | P4_2/mnm | 10.05 | −0.262 | −262 | −1", "PET-OMat | PBE | P4_2/mnm | 10.22 | −0.174 | −174 | −2", "MACE-MPA-0 | PBE | P4_2/mnm | 10.13 | −0.172 | −172 | −2", "Each potential's energies are on its own scale. It relaxed the elements too, and the listed phases that were likeliest to compete: 2 other structures of this formula. In PET-MAD the energy above these competing phases is −270 meV per atom, which is the height above the mixture. The crystal lies within 5 meV per atom of the lowest other listed structure in that potential, which counts as a tie.", "In each potential, the lowest mixture is 67% elemental H (based on a solid in space group Cmce) and 33% elemental Mg (space group P6_3/mmc), by atoms. In each potential, the formula's lowest other listed structure is MgH₂ (from the Materials Project, space group Pbcn).", "Relaxing the crystal took 5 steps in PET-MAD, 7 steps in PET-OMATPES (from PET-MAD's result), 6 steps in PET-OMat and 12 steps in MACE-MPA-0."]}, "run_times": {"this_calculation": ["The learned potentials MACE-MPA-0, PET-MAD, PET-OMat and PET-OMATPES, relaxation in each, 7 runs: from 20 s (4 atoms) to 35 s (12 atoms) on 4 vCPUs, summing to 3.1 min."]}}